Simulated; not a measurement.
{"formula": "La4Pd3Si", "space_group": "Pmm2", "property": "electric field gradients and quadrupole couplings", "method": {"name": "r²SCAN", "program": "our DFT code", "known_error": "In our tests on 74 crystals, 83 quadrupole couplings of various elements lay typically 10% from the measured ones, and within 25% four times in five, though small ones can be far off."}, "notes": ["The gradients are for atoms at rest. Vzz is the tensor's principal value of largest size. A coupling is the size of eQVzz/h, for the isotope's tabulated quadrupole moment Q (Stone, IAEA, INDC(NDS)-0833, 2021). A site's number counts its element's sites in the structure's order."], "caution": "Some of these results are doubtful; see the notes after them.", "values": {"sites": {"La1": {"Vzz_1e21_V_per_m2": 10.4, "asymmetry": 0.07, "Vzz_axis": "along c (towards a neighbouring Pd)", "isotope": "139La", "quadrupole_coupling_size_MHz": 51.9, "highest_NQR_line_MHz": 11.1}, "La2": {"Vzz_1e21_V_per_m2": 2.25, "asymmetry": 0.1, "Vzz_axis": "along b", "isotope": "139La", "quadrupole_coupling_size_MHz": 11.2, "highest_NQR_line_MHz": 2.4}, "La3": {"Vzz_1e21_V_per_m2": -3.94, "asymmetry": 0.43, "Vzz_axis": "along a", "isotope": "139La", "quadrupole_coupling_size_MHz": 19.6, "highest_NQR_line_MHz": 4.12}, "La4": {"Vzz_1e21_V_per_m2": 0.35, "asymmetry": 0.82, "Vzz_axis": "along c (towards a neighbouring Si)", "isotope": "139La", "quadrupole_coupling_size_MHz": 1.77, "highest_NQR_line_MHz": 0.351}, "Pd1": {"Vzz_1e21_V_per_m2": 6.0, "asymmetry": 0.3, "isotope": "105Pd", "quadrupole_coupling_size_MHz": 95.7, "highest_NQR_line_MHz": 28.2}, "Pd2": {"Vzz_1e21_V_per_m2": 6.77, "asymmetry": 0.05, "isotope": "105Pd", "quadrupole_coupling_size_MHz": 108, "highest_NQR_line_MHz": 32.4}, "Pd3": {"Vzz_1e21_V_per_m2": 12.8, "asymmetry": 0.02, "isotope": "105Pd", "quadrupole_coupling_size_MHz": 205, "highest_NQR_line_MHz": 61.4}, "Si": {"Vzz_1e21_V_per_m2": -2.05, "asymmetry": 0.48}}}, "structure": {"cell": {"a": 4.15, "b": 4.435, "c": 11.3}, "sites": [["La", "1a", 0, 0, 0], ["La", "1b", 0, 0.5, 0.2733], ["La", "1c", 0.5, 0, 0.5038], ["La", "1d", 0.5, 0.5, 0.7733], ["Pd", "1a", 0, 0, 0.7231], ["Pd", "1b", 0, 0.5, 0.5512], ["Pd", "1c", 0.5, 0, 0.2114], ["Si", "1d", 0.5, 0.5, 0.0626]], "relaxed_in": "r²SCAN", "starting_structure": "a calculated one from the Alexandria database"}, "ground_state": {"method": "r²SCAN", "program": "our DFT code", "energy_above_hull_meV_per_atom": 24, "magnetic_order": "none"}, "notes_on_the_results": {"notes": ["The gradient at Pd1, Pd2 and Pd3 is what is left of large parts that cancel. In our repeats of gradients over 0.3 × 10²¹ V/m² that passed our other checks, our DFT code's and VASP's sizes differed by over a quarter at 3 of 36 sites of Pd and 12 of 55 of Pt.", "At Pd1, Pd2, Pd3 and Si, a coarser mesh of k-points may change the gradient by up to a quarter, or by 0.04 × 10²¹ V/m² where it is small.", "Where the asymmetry is near 1, Vzz's sign and axis say little."]}, "run_times": {"this_property": ["Our DFT code, r²SCAN single point with electric field gradients, 2 runs (8 atoms): 25 s (880 k-points) and 48 s (1,820 k-points) on 16 vCPUs (AMD EPYC)."]}}